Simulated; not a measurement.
{"title": "HCOOH breaking the Si–O back bond of (*O)₂Si(OH)₂, on amorphous SiO₂ with 4.1 OH per nm² (after 1 H₂O), at site 1", "sort": "cleavage of a back bond", "process": "chemical etching, by neutral molecules or atoms in a vacuum, with no ions, light or solvent", "equation": "(*O)₂Si(OH)₂ + HCOOH(g) → (*O)Si(OCHO)(OH)₂ + *OH", "notation": "A star marks an atom that is bound to the rest of the solid, a dot a dangling bond, and (g) one molecule or atom in the gas.", "surface": "amorphous SiO₂ with 4.1 OH per nm². The surface had already been through (*O)₃Si(OH) + H₂O(g) → (*O)₂Si(OH)₂ + *OH. Each earlier step gave the lowest such product that a search found, whatever its barrier. The values are those of this slab's site 1 alone, and a glass's other sites can differ widely, even with the same formula.", "molecules": ["HCOOH, formic acid"], "series": [{"series": "A molecule breaks one of a surface atom's bonds (the proton's relay: none; the surface: amorphous SiO₂ with 4.1 OH per nm²; the site: 1; the bond: to *O (a back bond); the atom's end groups: (OH)₂; the atom's bonds to the solid: 2; the earlier steps: 1 × H₂O)", "what_changes": "the etchant", "here": "HCOOH"}, {"series": "A molecule breaks one of a surface atom's bonds (the etchant: HCOOH; the proton's relay: none; the atom's end groups: (OH)₂; the atom's bonds to the solid: 2; the earlier steps: 1 × H₂O; the kind of bond: one to the solid)", "what_changes": "the surface and its site", "here": "amorphous SiO₂ with 4.1 OH per nm²; site 1; (*O)₂Si(OH)₂; bond to *O (a back bond)"}, {"series": "A molecule breaks one of a surface atom's bonds (the etchant: HCOOH; the proton's relay: none; the surface: amorphous SiO₂ with 4.1 OH per nm²; the site: 1; the atom's end groups at first: (OH); the kind of bond: one to the solid; the earlier steps' gas: H₂O)", "what_changes": "the number of earlier steps on that atom", "here": "1, (*O)₂Si(OH)₂, bond to *O (a back bond)"}], "method": {"slab": "The slab was cut from a glass that the learned potential PET-MAD-S 1.6 quenched from the melt, and that r²SCAN+rVV10 relaxed to zero stress. Its lower part is held, and the cut bonds there are capped with H or OH. That potential chose which silanols to condense, and annealed the top, and r²SCAN+rVV10 then chose among several forms. For this record DFT relaxed all but the 34 held atoms of the slab's 104 (Si₂₉H₁₄O₆₁), in a periodic cell of 12.05 by 12.04 Å at 91° (1.45 nm²) that is 25 Å high. The cell's sides and the held atoms' places were set beforehand, with our DFT code, another plane-wave PAW code.", "dft": "Plane-wave PAW DFT in VASP 6.6.1, with a cutoff of 500 eV, the Γ point alone, Gaussian smearing of 0.01 eV and a dipole correction. Each gas is one molecule in a box, at the same cutoff. The PAW datasets are VASP's C_GW_new, H_GW, O_GW_new and Si, whose projectors are applied in real space on slabs. Structures were converged on r²SCAN+rVV10's own forces, to 0.03 eV/Å unless a doubt says otherwise, by our optimiser, in which a learned potential only chooses the next point. A few later relaxations took BFGS steps instead. Each energy is then a single point from a fresh start, with its total moment held at a whole number. Where a closed shell on a slab had orbitals that polarise easily, or a narrow gap, a start with opposed moments was tried too, and a triplet if that won, if the gap was narrow or, in r²SCAN+rVV10, if one atom had filled and empty levels close together. A molecule with a small gap was tried at other total moments. Other methods began from r²SCAN+rVV10's moments, and on a slab kept an open shell's total. The lowest state is given, and that search can miss a lower one. The values in HSE06-D3(BJ), rev-vdW-DF2 and RPBE are such single points on r²SCAN+rVV10's structures, and not those methods' own minima or saddles. RPBE has no dispersion term, so can put a state that dispersion binds, as it does a large adsorbed molecule, far too high. Short launches in RPBE start each run, seed its spins, and print the charges of r²SCAN+rVV10's orbitals, which they then hold still. Their energies and forces, of which VASP can warn, aren't used. HSE06's exact exchange is on VASP's coarser grid (PRECFOCK = Fast), which by an estimate puts about 1% of such cases off by 0.02 to 0.05 eV, or over 10% of a small value.", "search": "Paths were searched with the potential PET-MAD (PET-MAD-S 1.6, learned from r²SCAN without spin), with D3(BJ) added. From 2 choices of reacting atoms it relaxed 156 poses with the bonds half made, tried to climb from 6 of them to saddles, and drove the bonds from 16 other starts, and found 22 paths, repeats included. 5 of the lowest paths were then tried in DFT. The record gives one that runs downhill from the gas if there is one, and otherwise the lowest, preferring those without side reactions. Each saddle has a negative curvature in DFT, and was followed down on both sides. A lower path, or another reaction altogether, may exist. Any barrier between the gas and the path's start wasn't searched for in DFT. Beside those counts, a second search from 26 new starts, with another learned potential, offered DFT two further paths. The lowest product was also sought by a second search, from new starts.", "clusters": "A value “on a cluster” is the slab's in HSE06-D3(BJ), plus the named method's less HSE06-D3(BJ)'s on CH8O6Si2, which is cut from each structure around the reacting atoms, with H on its 4 cut bonds. A gas is its own cluster. Those runs are PySCF's, all-electron and scalar-relativistic (X2C), with density fitting and no counterpoise correction. The functionals are in x2c-TZVPPall with added diffuse functions, and the VV10 and rVV10 terms are evaluated on densities that were converged without them. CCSD(T) is on restricted Hartree–Fock orbitals in x2c-TZVPPall, with a frozen core, and without the empty natural orbitals that MP2 and HSE06 hardly fill. MP2 adds those orbitals and the step to x2c-QZVPPall with diffuse functions, without extrapolating. Whatever the cluster leaves out, such as most of a molecule's binding by dispersion, stays the hybrid's. As a test of the cut, the change from r²SCAN+rVV10 to HSE06-D3(BJ) in the barrier differs by 0.01 eV between cluster and slab, or 1% of that value. In six steps of deposition, ωB97M-V's values on a cluster lay a mean 0.07 eV (6%) from its values on the whole slab in our DFT code, mostly binding more, and 0.19 eV (25%) for one adsorption.", "zero_point_terms": "They are harmonic, from the vibrations of 13 atoms at and around the reacting bonds, with all the others held. DFT's are from central differences of 0.03 Å, which soften the turning of an X–H, so that a free H₂'s or HF's reads up to about 200i cm⁻¹. "}, "known_errors": ["Where 17 saddles from the same search were set against experiments, mostly for small molecules on silicon and metals, r²SCAN+rVV10's energy from the gas was off by 0.38 eV on average (70% of their mean size), and too low in 16. Against seven measured activation energies of eliminations from silanes, halodisilanes and germanes in the gas, r²SCAN+rVV10 with zero-point terms was off by 0.18 eV on average (8%), and missed our mark on the changes between like reactions (0.28 eV off, or about 100% of their mean size). On those molecules ωB97M-V (7%) and CCSD(T) (5%) met our marks. The highest step of one atom's removal didn't predict the measured activation energies of eight whole etches of Si and SiO₂, and missed our mark. Three of those, all by halogens or their atoms, had a stage for which no path to a stable product was found, and the other five were off by 0.8 eV on average (about 80%). These checks, and any counts of repeated searches, are from calculations in our DFT code, another code. The quickest 26 of 28 steps that were searched afresh in both codes had the same sort of outcome, though in one a search found only a part of the path. Their r²SCAN+rVV10 barriers and other energies differed by a mean 0.018 eV (under 2%), and by at most 0.05 eV but for two reaction energies (0.13 and 0.28 eV), whose searches probably found different products. The other 2 weren't compared.", "In a random 44 steps with a whole barrier, a harder search from another seed moved that by a mean 0.04 eV (3%), and lowered no highest saddle by over 0.05 eV, but in two it found only a barrier 0.3 or 0.5 eV (5 or 48%) higher. Of eight with a partial or stray path, it lowered one by 1.05 eV (75% of those barriers' mean). Of 11 with no barrier, it gave a saddle in one. ", "Energies are electronic ones, extrapolated to no smearing, with no zero-point, thermal or entropy terms and no spin–orbit coupling. They hold for this slab and coverage, and the slab's size wasn't varied for this case.", "A surface that earlier steps prepared may not be in its lowest form. "], "doubts": ["This is one patch of 1.5 nm² of one glass, whose sites differ from each other and from other patches'. It has strained small rings, and hollows about 5 Å deep."], "reacting_bonds": {"mechanism_searched": "The reacting Si atom gains OCHO, and the O atom from which it parts gains H.", "site_and_mechanism": "directly", "bonds_to_form": ["Si74–O107", "O63–H108"], "bonds_to_break": ["O105–H108", "Si74–O63"]}, "outcome": "One saddle was found on the path.", "values": [{"quantity": "barrier", "definition": "The energy of the saddle less that of the adsorbed complex. The path itself starts 0.20 eV above the latter, and no barrier between those two was calculated.", "eV": {"r²SCAN+rVV10": 1.4, "CCSD(T) on a cluster": 1.54, "HSE06-D3(BJ)": 1.49, "rev-vdW-DF2": 1.35, "RPBE": 1.61, "ωB97M-V on a cluster": 1.47}, "agreement": "The slab's 3 methods with dispersion span 0.14 eV, or 10% of r²SCAN+rVV10's value.", "zero_point_term_to_add_eV": {"r²SCAN+rVV10": -0.05}}, {"quantity": "saddle's energy from the gas", "definition": "The energy of the saddle less that of the reactants apart. It's negative where the saddle lies below the gas's level.", "eV": {"r²SCAN+rVV10": 0.52, "CCSD(T) on a cluster": 0.7, "HSE06-D3(BJ)": 0.62, "rev-vdW-DF2": 0.53, "RPBE": 1.38, "ωB97M-V on a cluster": 0.63}, "agreement": "The slab's 3 methods with dispersion agree on the sign, and span 0.10 eV, or 19% of r²SCAN+rVV10's value. RPBE, without dispersion, has the same sign as r²SCAN+rVV10.", "zero_point_term_to_add_eV": {"r²SCAN+rVV10": 0.01}}, {"quantity": "reverse barrier", "definition": "The energy of the saddle less that of the path's end.", "eV": {"r²SCAN+rVV10": 0.55, "CCSD(T) on a cluster": 0.67, "HSE06-D3(BJ)": 0.61, "rev-vdW-DF2": 0.52, "RPBE": 0.98, "ωB97M-V on a cluster": 0.61}, "agreement": "The slab's 3 methods with dispersion span 0.09 eV, or 16% of r²SCAN+rVV10's value.", "zero_point_term_to_add_eV": {"r²SCAN+rVV10": 0.0}}, {"quantity": "adsorption energy", "definition": "The energy of the adsorbed complex less that of the reactants apart. It's negative where the gas binds, before it reacts. Only places near the reacting sites were searched.", "eV": {"r²SCAN+rVV10": -0.89, "CCSD(T) on a cluster": -0.84, "HSE06-D3(BJ)": -0.87, "rev-vdW-DF2": -0.81, "RPBE": -0.22, "ωB97M-V on a cluster": -0.84}, "agreement": "The slab's 3 methods with dispersion agree on the sign, and span 0.08 eV, or 9% of r²SCAN+rVV10's value. RPBE, without dispersion, has the same sign as r²SCAN+rVV10.", "zero_point_term_to_add_eV": {"r²SCAN+rVV10": 0.06}}, {"quantity": "reaction energy", "definition": "The energy of the path's end less that of the reactants apart. It's negative where the step releases energy. The product is the minimum in which this path ends, and may not be the lowest.", "eV": {"r²SCAN+rVV10": -0.03, "CCSD(T) on a cluster": 0.04, "HSE06-D3(BJ)": 0.01, "rev-vdW-DF2": 0.02, "RPBE": 0.4, "ωB97M-V on a cluster": 0.02}, "agreement": "The slab's 3 methods with dispersion lie on both sides of zero, and span 0.05 eV.", "zero_point_term_to_add_eV": {"r²SCAN+rVV10": 0.01}}, {"quantity": "reaction energy to the lowest product found", "definition": "The same equation's energy, to the lowest product found, which was built from another form of it by exchanging the places of unlike groups on one or two atoms, and relaxed by DFT. No path to that product was calculated. This case's series take this value. Its route or site: directly. In it Si74 is bonded to O63, O98, O102 and O107; O77 is bonded to H108 and Si69; O105 is bonded to C106; O107 is bonded to C106 and Si74; H108 is bonded to O77.", "eV": {"r²SCAN+rVV10": -0.29, "HSE06-D3(BJ)": -0.26, "rev-vdW-DF2": -0.24, "RPBE": 0.45}, "agreement": "The slab's 3 methods with dispersion agree on the sign, and span 0.05 eV, or 17% of r²SCAN+rVV10's value. RPBE, without dispersion, has the opposite sign to r²SCAN+rVV10."}], "rate_constants": {"about": "log₁₀ of rates in s⁻¹ over one saddle at one site, by harmonic transition-state theory. Each takes its method's energies, and r²SCAN+rVV10's quantum vibrations of the atoms that the zero-point terms cover, with those under 50 cm⁻¹ raised to that. The spread is that of the methods with dispersion. It isn't the whole error, since tunnelling, other paths, anharmonic motion and the other atoms' entropy are left out. None is given where a barrier is too low for the theory, or from a molecule that the method binds by under 3kT. They haven't been checked against measurements, and aren't rates of growth or etching.", "tables": [{"of": "From the gas over the saddle. It's for a free site and an ideal gas at 1 Torr, and holds while adsorbed molecules mostly desorb again. None is given where they would mostly fill the site.", "rates": [{"celsius": 250, "log10_per_second": {"r²SCAN+rVV10": -4.6, "CCSD(T) on a cluster": -6.4, "HSE06-D3(BJ)": -5.6, "rev-vdW-DF2": -4.8, "RPBE": -13.0, "ωB97M-V on a cluster": -5.7}, "spread_in_decades": 1.8}, {"celsius": 600, "log10_per_second": {"r²SCAN+rVV10": -2.4, "CCSD(T) on a cluster": -3.4, "HSE06-D3(BJ)": -3.0, "rev-vdW-DF2": -2.5, "RPBE": -7.4, "ωB97M-V on a cluster": -3.0}, "spread_in_decades": 1.0}]}, {"of": "From the adsorbed complex over the saddle. The molecule can desorb instead, so this doesn't rank gases by how readily they react.", "rates": [{"celsius": 25, "log10_per_second": {"r²SCAN+rVV10": -10.7, "CCSD(T) on a cluster": -13.1, "HSE06-D3(BJ)": -12.2, "rev-vdW-DF2": -9.8, "RPBE": -14.1, "ωB97M-V on a cluster": -11.8}, "spread_in_decades": 3.3}, {"celsius": 250, "log10_per_second": {"r²SCAN+rVV10": -0.9, "CCSD(T) on a cluster": -2.3, "HSE06-D3(BJ)": -1.7, "rev-vdW-DF2": -0.4, "RPBE": -2.8, "ωB97M-V on a cluster": -1.5}, "spread_in_decades": 1.9}, {"celsius": 600, "log10_per_second": {"r²SCAN+rVV10": 4.3, "CCSD(T) on a cluster": 3.5, "HSE06-D3(BJ)": 3.8, "rev-vdW-DF2": 4.7, "RPBE": null, "ωB97M-V on a cluster": 4.0}, "spread_in_decades": 1.2}]}, {"of": "Backwards from the path's end over the saddle.", "rates": [{"celsius": 25, "log10_per_second": {"r²SCAN+rVV10": 2.5, "CCSD(T) on a cluster": 0.5, "HSE06-D3(BJ)": 1.5, "rev-vdW-DF2": 3.0, "RPBE": -4.8, "ωB97M-V on a cluster": 1.4}, "spread_in_decades": 2.5}, {"celsius": 250, "log10_per_second": {"r²SCAN+rVV10": 6.4, "CCSD(T) on a cluster": 5.2, "HSE06-D3(BJ)": 5.8, "rev-vdW-DF2": 6.6, "RPBE": 2.2, "ωB97M-V on a cluster": 5.8}, "spread_in_decades": 1.4}, {"celsius": 600, "log10_per_second": {"r²SCAN+rVV10": 8.4, "CCSD(T) on a cluster": 7.7, "HSE06-D3(BJ)": 8.0, "rev-vdW-DF2": 8.6, "RPBE": 5.9, "ωB97M-V on a cluster": 8.0}, "spread_in_decades": 0.9}]}]}, "states": {"about": "All of these are r²SCAN+rVV10's, unless a key names another method. An atom's number is its place in the cell, and a bonded neighbour is any atom within about 1.3 times the sum of the covalent radii, which at a saddle can be a mere contact. Energies count from the surface before the step, with any arriving gas far away. An imaginary wavenumber is from DFT's curvature along a direction that the optimiser's model gave, so its size is roughly a lower limit. Stiff vibrations are the harmonic ones above 1300 cm⁻¹, of the atoms around the reacting bonds alone. A slab's gap and edges are those of the whole thin slab at its k-points, surface states and underside included, so they aren't the material's own. Where a molecule has no bound empty level, its LUMO is a state of its box. The dipole is the whole cell's, and is positive where its positive end is on top. Bader's charges are from VASP's smooth valence density, in basins that critic2 found, and in tests lay up to 0.23 e from those of our DFT code (about 6% of Si's, and 10% of H's). ", "in_order": [{"state": "the surface before the step", "is": "a minimum", "lengths_Å": {"Si74–O63": 1.63}, "stiff_vibrations_per_cm": [3512, 3830], "bonded_neighbours_Å": {"O63": "Si48 1.62, Si74 1.63", "Si74": "O77 1.61, O63 1.63, O102 1.63, O98 1.63"}, "bader_charges_e": {"O63": -1.63, "Si74": 3.24}, "gap_eV": {"r²SCAN+rVV10": 6.3, "HSE06-D3(BJ)": 7.39}, "band_edges_from_the_vacuum_eV": {"r²SCAN+rVV10": {"highest_filled": -8.05, "lowest_empty": -1.75}, "HSE06-D3(BJ)": {"highest_filled": -9.02, "lowest_empty": -1.63}}, "dipole_e_Å": -0.32, "angles_deg": {"Si74–O63–Si48": 131}}, {"state": "the arriving gas", "is": "a molecule of CH₂O₂", "lengths_Å": {"O105–H108": 0.97}, "stiff_vibrations_per_cm": [1392, 1813, 3029, 3675], "bonded_neighbours_Å": {"O105": "H108 0.97, C106 1.34", "O107": "C106 1.20", "H108": "O105 0.97"}, "bader_charges_e": {"O105": -1.19, "O107": -1.2, "H108": 0.64}, "homo_lumo_gap_eV": {"r²SCAN+rVV10": 6.05, "HSE06-D3(BJ)": 7.46}}, {"state": "the adsorbed complex", "is": "a minimum off the path, the lowest that was found with the gas whole, which may lie at another site", "energy_eV": -0.89, "lengths_Å": {"O105–H108": 0.99, "O107–H101": 1.72, "H108–O98": 1.76}, "stiff_vibrations_per_cm": [1377, 1416, 1729, 3073, 3307, 3582, 3792], "bonded_neighbours_Å": {"O98": "H99 0.96, Si74 1.64", "H101": "O100 0.99", "O105": "H108 0.99, C106 1.31", "O107": "C106 1.22", "H108": "O105 0.99"}, "bader_charges_e": {"O98": -1.48, "H101": 0.69, "O105": -1.24, "O107": -1.22, "H108": 0.69, "sum over the atoms from the gas": 0.0}, "gap_eV": {"r²SCAN+rVV10": 5.81, "HSE06-D3(BJ)": 6.89}, "dipole_e_Å": -0.26}, {"state": "the path's start", "is": "a minimum", "energy_eV": -0.68, "lengths_Å": {"Si74–O107": 3.75, "O63–H108": 3.76, "O105–H108": 0.98, "Si74–O63": 1.63}}, {"state": "the saddle", "is": "a saddle", "energy_eV": 0.52, "lengths_Å": {"Si74–O107": 1.75, "O63–H108": 1.03, "O105–H108": 1.45, "Si74–O63": 2.08}, "angles_deg": {"O63–Si74–O107": 82, "O105–H108–O63": 158, "Si74–O63–H108": 111}, "stiff_vibrations_per_cm": [1399, 1410, 1672, 2549, 3058, 3647, 3844], "bonded_neighbours_Å": {"O63": "H108 1.03, Si48 1.63, Si74 2.08", "Si74": "O77 1.62, O98 1.66, O102 1.66, O107 1.75, O63 2.08", "O105": "C106 1.22", "O107": "C106 1.31, Si74 1.75", "H108": "O63 1.03"}, "bader_charges_e": {"O63": -1.53, "Si74": 3.24, "O105": -1.19, "O107": -1.38, "H108": 0.69, "sum over the atoms from the gas": -0.1}, "gap_eV": {"r²SCAN+rVV10": 5.75, "HSE06-D3(BJ)": 7.15}, "dipole_e_Å": -0.16}, {"state": "the path's end", "is": "a minimum", "energy_eV": -0.03, "lengths_Å": {"Si74–O107": 1.67, "O63–H108": 0.98, "O105–H108": 1.69, "Si74–O63": 3.29}, "stiff_vibrations_per_cm": [1399, 1755, 3045, 3407, 3422, 3849], "bonded_neighbours_Å": {"O63": "H108 0.98, Si48 1.60", "Si74": "O77 1.61, O102 1.61, O98 1.62, O107 1.67", "O105": "C106 1.20", "O107": "C106 1.33, Si74 1.67", "H108": "O63 0.98"}, "bader_charges_e": {"O63": -1.5, "Si74": 3.23, "O105": -1.19, "O107": -1.4, "H108": 0.7, "sum over the atoms from the gas": -0.11}, "gap_eV": {"r²SCAN+rVV10": 5.85, "HSE06-D3(BJ)": 7.27}, "dipole_e_Å": -0.03}]}, "structures": {"about": "Positions in Å of the reacting groups and the atoms that hold them, with the vacuum along +z. The minima and saddles are r²SCAN+rVV10's. The slab is periodic in its plane, so two bonded atoms may be printed a cell apart.", "the path's start": "Si48 7.52 2.51 11.98; O63 6.73 3.06 13.28; Si74 6.62 2.46 14.79; O77 6.28 0.88 14.77; O98 5.46 3.27 15.58; O102 8.06 2.56 15.55; O105 2.87 4.40 15.33; C106 2.39 3.20 15.63; O107 3.06 2.24 15.93; H108 3.85 4.36 15.32; H109 1.29 3.18 15.56", "the saddle": "Si48 7.54 2.49 11.98; O63 6.66 3.12 13.21; Si74 6.57 2.45 15.18; O77 6.13 0.98 14.67; O98 6.58 2.46 16.84; O102 8.22 2.54 15.02; O105 4.68 4.54 13.25; C106 4.42 4.21 14.40; O107 5.12 3.44 15.17; H108 5.89 3.77 13.01; H109 3.50 4.57 14.89", "the path's end": "Si48 7.53 2.56 11.99; O63 6.86 3.32 13.23; Si74 6.39 1.74 16.07; O77 6.23 0.83 14.75; O98 6.35 0.86 17.42; O102 7.82 2.49 16.11; O105 4.34 3.22 14.06; C106 4.25 3.29 15.26; O107 5.14 2.83 16.15; H108 5.90 3.22 13.40; H109 3.39 3.76 15.77"}, "run_times": ["search for the lowest product with the learned potential PET-MAD and D3(BJ), 2 runs (104 to 109 atoms): 692 to 949 s each on 16 vCPUs (AMD EPYC).", "relaxations with the learned potential PET-MAD and D3(BJ) (104 atoms): 776 s on 8 vCPUs (AMD EPYC).", "search for the step's paths with the learned potential PET-MAD and D3(BJ) (109 atoms): 2,700 s on 16 vCPUs (AMD EPYC).", "starts for a second search with the learned potential PET-MAD and D3(BJ) (109 atoms): 478 s on 8 vCPUs (AMD EPYC).", "searches for saddles and their ends with a learned potential, and not DFT (109 atoms): 54 s on one shared H100.", "single points on a second search's paths with the learned potential PET-MAD and D3(BJ) (109 atoms): 206 s on 4 vCPUs (AMD EPYC).", "first guesses at the step's saddles with the learned potential PET-MAD and D3(BJ) (109 atoms): 400 s on 16 vCPUs (AMD EPYC).", "relaxations with a learned potential, and not DFT (109 atoms): 33 s on one shared H100.", "checks of the proposed structures with the learned potential PET-MAD and D3(BJ) (109 atoms): 31 s on 8 vCPUs (AMD EPYC).", "single points of a molecule or a capped cluster in HSE06-D3(BJ), ωB97M-V, r²SCAN+rVV10, in a triple-zeta basis, in PySCF, 5 runs (5 to 17 atoms): 19 to 128 s each on 8 vCPUs (AMD EPYC, Intel Xeon).", "CCSD(T) of a molecule or a capped cluster in a triple-zeta basis, with MP2 in a quadruple-zeta one, in PySCF, 2 runs (5 to 12 atoms): 14 to 102 s each on 8 vCPUs (AMD EPYC, Intel Xeon).", "CCSD(T) of a molecule or a capped cluster in a triple-zeta basis, with MP2 in a quadruple-zeta one, in PySCF, 3 runs (17 atoms): 609 to 785 s each on 16 vCPUs (AMD EPYC, Intel Xeon)."]}